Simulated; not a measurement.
{"formula": "SrF2", "space_group": "Fm-3m", "property": "the electronic and static permittivities, Born charges and optical vibrations at Γ", "method": {"name": "the dielectric response, starting from the crystal as relaxed in r²SCAN+D4", "program": "our DFT code", "run_in": "r²SCAN+D4", "as_run": ["Our DFT code calculated the response to a field by perturbation theory in r²SCAN, and the vibrations at Γ from displacements in r²SCAN+D4, for the relaxed crystal."], "by_quantity": ["birefringence: r²SCAN, of the electrons alone, at long wavelengths; in size", "electronic permittivity: r²SCAN", "refractive index: r²SCAN, of the electrons alone, at long wavelengths"], "in_general": "Perturbation theory gives the electronic permittivity and, except in most magnets, the Born charges. Where it can't take the ground state's functional, another stands in. Harmonic vibrations give the ions' part. Against measurements, r²SCAN's electronic permittivity was typically 5% off (HSE06's 2%), at worst 31% high or 66% low, and the top frequency 3%. Across 120 crystals, r²SCAN's static permittivity was typically 4% off below 20, and 21% above. Our DFT code gives the electrons' response and force constants. A repeat uses VASP. Our own scripts take slopes where runs give only forces or Berry phases, impose symmetry and sum rules, find the modes, and apply Gonze and Lee's formulas."}, "notes": ["Our DFT code calculated the response to a field by perturbation theory in r²SCAN, and the vibrations at Γ from displacements in r²SCAN+D4, for the relaxed crystal."], "structure": {"cell": {"a": 5.78}, "sites": [["Sr", "4a", 0, 0, 0], ["F", "8c", 0.25, 0.25, 0.25]], "relaxed_in": "r²SCAN+D4", "starting_structure": "a measured one from the Crystallography Open Database"}, "values": {"electronic_permittivity": "2.16 (in r²SCAN)", "static_permittivity": 6.6, "refractive_index": "1.471 (in r²SCAN)", "birefringence": "0 (in r²SCAN)", "lowest_optical_vibration_at_Γ_in_cm⁻¹": 224, "highest_vibration_at_Γ_without_the_longitudinal_shift_in_cm⁻¹": 291, "highest_vibration_at_Γ_with_the_longitudinal_shift_in_cm⁻¹": 390}, "notes_on_the_results": {"notes": ["Electronic permittivity ε∞, with the ions held: 2.16. Well below the gap and above the vibrations, the mean gives a refractive index of 1.471.", "Born charges in e, as means over directions: Sr +2.39, F −1.20.", "Static permittivity, with the ions free and the cell held: 6.56. The ions' part comes from the vibration at 224 cm⁻¹, whose kinetic energy is 70% F and 30% Sr.", "Optical vibrations at Γ, without the longitudinal shift, in cm⁻¹: 224* (×3), 291 (×3). Those marked * are infrared-active. The lowest one's kinetic energy is 70% F and 30% Sr, and the highest one's 100% F. With the field that a long polar wave brings, the highest frequency in any direction is 390 cm⁻¹, and that vibration's kinetic energy is 70% F and 30% Sr."]}, "run_times": {"this_calculation": ["Our DFT code, r²SCAN+D4 finite-difference Γ-point phonons with their ground state (3 atoms, 6×6×6 k-mesh): 8 s on 4 vCPUs (Intel Xeon).", "Our DFT code, r²SCAN DFPT permittivity and Born charges with their ground state (3 atoms, 6×6×6 k-mesh): 5 s on 4 vCPUs (Intel Xeon).", "Together these used 52 vCPU-seconds."]}}